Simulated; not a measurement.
{"formula": "Co4Rh", "space_group": "I4/m", "property": "electric field gradients and quadrupole couplings", "method": {"name": "r²SCAN", "program": "dft", "known_error": "In our tests on 74 crystals, none a known magnet or with a U, 83 quadrupole couplings lay typically 10% from the measured ones, but small ones can be far off, and in four salts with nearly degenerate d orbitals Fe's Mössbauer splittings were mostly 1.6 to 3 times too large."}, "notes": ["The gradients are for atoms at rest. Vzz is the tensor's principal value of largest size. A coupling is the size of eQVzz/h, for the isotope's tabulated quadrupole moment Q (Stone, IAEA, INDC(NDS)-0833, 2021).", "The gradients are those of the magnetic state, whose order, uneven filling of the orbitals or slight distortion can give a site a gradient or an asymmetry that the structure's symmetry forbids. Where it makes a site's atoms differ, the largest is given. An NQR line leaves out the hyperfine field of that order, which would split it.", "The remaining notes are on the crystal's structure and ground state.", "r²SCAN puts the magnetic metals Cr, Fe and Co too low in energy beside many of their compounds, so one that has been made can seem unstable, most of all where that element is among its competing phases.", "r²SCAN can give a metal moments that are too large, or that the real one lacks, and can choose the wrong order."], "caution": "Some of these results are doubtful; see the notes after them.", "values": {"sites": {"Co": {"Vzz_1e21_V_per_m2": -0.59, "asymmetry": 0.35, "Vzz_axis": "at right angles to c", "isotope": "59Co", "quadrupole_coupling_size_MHz": 5.94, "highest_NQR_line_MHz": 1.26}, "Rh": {"Vzz_1e21_V_per_m2": 1.08, "asymmetry": 0.0}}}, "structure": {"cell": {"a": 5.705, "c": 3.578}, "sites": [["Co", "8h", 0.1953, 0.4019, 0], ["Rh", "2a", 0, 0, 0]], "relaxed_in": "r²SCAN", "starting_structure": "a calculated one from the Alexandria database"}, "ground_state": {"method": "r²SCAN", "program": "dft", "energy_above_hull_meV_per_atom": 25, "magnetic_order": "ferromagnetic"}, "notes_on_the_results": {"notes": ["By Löwdin's projections, Co's d orbitals hold 7.70 electrons, and dxy + dx²−y² − (dxz + dyz)/2 − dz² is −0.04, with z along the axis of Vzz. These counts move charge from anions to cations, so they compare only between sites with like neighbours, and to about 0.03 electron. A positive imbalance makes Vzz more positive, but uneven p orbitals, which aren't counted, often outweigh it.", "At Rh, a coarser mesh of k-points may change the gradient by up to a quarter, or by 0.04 × 10²¹ V/m² where it is small.", "The remaining notes are on the crystal's structure and ground state.", "The ground state leaves out spin–orbit coupling, which is strong on Rh, and can change or remove the moments, and with them the order and any gap."]}, "run_times": {"this_property": ["r²SCAN single point with electric field gradients, 2 runs (5 atoms, spin-polarised): 33 s (3,072 k-points) and 73 s (6,912 k-points) on 16 vCPUs (AMD EPYC).", "r²SCAN single point (5 atoms, 1,440 k-points, spin-polarised): 79 s on 4 vCPUs (AMD EPYC).", "Together these used 34 vCPU-minutes."]}}